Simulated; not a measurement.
{"formula": "TmAgSe2", "space_group": "P2_12_12_1", "property": "lattice thermal conductivity", "of": {"temperature_K": 600}, "method": {"name": "the phonons' Boltzmann equation with three-phonon, four-phonon and isotope scattering, and wave-like tunnelling between branches, on forces from r²SCAN", "program": "Our DFT code, phono3py 4.13 and FourPhonon 1.3, with our own scripts for the force constants", "known_error": "In our tests near 300 K, some in PBEsol, crystals that were too anharmonic for this method or had imaginary modes came out at 0.3 to 4 times the measured value."}, "notes": ["The crystal is taken as perfectly ordered, and any mixing of its elements on one kind of site, as in a solid solution, would usually lower the conductivity, and greatly if their masses differ widely.", "An element's sites are numbered in the order in which the structure lists them.", "Wavevectors q are in the reciprocal axes of the conventional cell.", "Our tests of these vibrations against measurement had no crystal with a partly filled 4f shell in the core.", "The remaining notes are on the crystal's structure and ground state.", "Tm is calculated as trivalent, with its 4f electrons held in the core, so their moment and levels are left out. Its PAW file is pslibrary's, regenerated with an added f projector that was set by agreement with VASP.", "Tm's empty 4f level may really lie below the conduction band, and narrow the gap.", "r²SCAN puts Cu's and Ag's filled d levels too high, so such a compound's gap is typically 0.6 to 1.1 eV too narrow, and can close."], "caution": "Some of these results are doubtful; see the notes after them.", "structure": {"cell": {"a": 4.169, "b": 6.803, "c": 13.614}, "sites": [["Ag", "4a", 0.0122, 0.208, 0.3761], ["Tm", "4a", 0.2275, 0.7098, 0.3715], ["Se", "4a", 0.2271, 0.585, 0.7258], ["Se", "4a", 0.2324, 0.9846, 0.5276]], "relaxed_in": "r²SCAN", "starting_structure": "a calculated one from the Materials Project"}, "values": {"conductivity_W_per_m_K": null}, "ground_state": {"method": "r²SCAN", "program": "our DFT code", "energy_above_hull_meV_per_atom": 5, "magnetic_order_without_4f_moments": "none"}, "notes_on_the_results": {"notes": ["The conductivity isn't settled, since in displacements as large as thermal motion's at 600 K the cubic forces are 32.3% of the harmonic ones, and we trust force constants of the lattice at rest only up to 30%. The fitted force constants give no imaginary phonon.", "Its phonons' widths are on average 13.0% of their frequencies, where we trust this perturbation theory only up to 8%. The solution itself came to 0.53 W/(m K), as a mean over directions. That and the figures below may be far off, and count as no values. In our tests, crystals that were too anharmonic mostly came out at 0.4 to 0.9 times their measured conductivities, but CuI at 4 times. The force constants were fitted to the forces in 86 randomly displaced supercells, with Born charges found by perturbation theory in our DFT code with r²SCAN.", "By direction, the solution came to 0.51 W/(m K) along a, 0.50 along b and 0.58 along c.", "The heat capacity is 1.70 MJ/(m³ K). In displacements as large as classical thermal motion's, the cubic forces are 32% of the harmonic ones. The strongest bonds set that figure, which says little of a loosely held atom. Over all the modes, most of which carry little heat, the phonons' widths are on average 13.0% of their frequencies. Four-phonon collisions make 26% of the scattering of those that carry the heat.", "Half of the heat is carried by phonons below 20 cm⁻¹, and nine tenths below 80, in a spectrum that reaches 207. Half is carried by free paths of over 13 nm, in modes that hold 0.28% of the heat capacity. Half is carried by phonons that are faster than 1.6 km/s, and half by those that live longer than 7.7 ps. These medians follow whichever modes still carry the heat, so more scattering can raise them.", "By frequency, in steps of 20 cm⁻¹ from zero, the shares of the heat are 49, 27, 8, 6, 4 and 3%, with 4% above 120. By branch, counted from the lowest at each wavevector, the first 6 carry 28, 25, 16, 5, 3 and 2%, and the other 42 together 22%.", "These are the 8 modes with the largest shares of the heat on this mesh of 585 wavevectors, each with its number of equivalent wavevectors, its frequency, speed and lifetime, and their joint share: branch 3 at q = (0, 0, 1/5), ×2, 18 cm⁻¹, 3.6 km/s, 15 ps, 4.0%; branch 3 at q = (1/13, 0, 0), ×2, 20 cm⁻¹, 3.1 km/s, 15 ps, 3.9%; branch 2 at q = (1/13, 0, 0), ×2, 12 cm⁻¹, 1.9 km/s, 37 ps, 3.7%; branch 1 at q = (1/13, 0, 0), ×2, 10 cm⁻¹, 1.7 km/s, 42 ps, 3.2%; branch 1 at q = (1/13, 0, 1/5), ×4, 13 cm⁻¹, 1.6 km/s, 27 ps, 3.2%; branch 3 at q = (0, 1/9, 0), ×2, 18 cm⁻¹, 3.2 km/s, 12 ps, 2.9%; branch 1 at q = (1/13, 1/9, 1/5), ×8, 16 cm⁻¹, 1.6 km/s, 14 ps, 2.8%; branch 2 at q = (0, 1/9, 1/5), ×4, 14 cm⁻¹, 1.7 km/s, 24 ps, 2.6%. The modes nearest Γ also stand for the longer waves that the mesh misses, so their shares, and those of the lowest frequencies, depend on the mesh. The four-phonon rates are sampled at random, so the lifetime and share of a mode that is scattered mostly that way can be far off.", "It would be 21% higher without four-phonon scattering, the same with one isotope of each element, and the same by relaxation times. Tunnelling between modes gives 47% of it, or 0.25 W/(m K), which is left out of the shares of the heat above. Our own correction for the longest sound waves, which phono3py's mesh samples poorly, gives 10% of the conductivity. In grains of 100 nm, whose walls scatter every phonon, it is 0.47 W/(m K), or 89% as much. That includes 0.25 W/(m K) of tunnelling, which was calculated again with the walls' scattering added to the modes' widths. Of the heat in those grains, tunnelling aside, half is carried below 25 cm⁻¹ and nine tenths below 89, and the lowest three branches carry 61%. With tunnelling, the conductivity within such a grain is 0.44 W/(m K) along a, 0.45 along b and 0.53 along c. Tunnelling isn't calculated again for the mean values without four-phonon scattering and with one isotope of each element, but is held at 0.25 W/(m K).", "By the fitted force constants, the lowest optical mode at Γ is 26 cm⁻¹, with 77% of its kinetic energy on Ag and 17% on Se (15% on Se1); and the lowest mode of the waves that double the cell, at q = (0, 0, 1/2), is 21 cm⁻¹, with 44% of its kinetic energy on Ag, 28% on Tm and 28% on Se (17% on Se1 and 11% on Se2). Under 40 cm⁻¹ the fit can be off by tens of cm⁻¹, and can hide a weak instability. A mode can be low because its atoms are heavy, so these shares needn't show which atom is held most loosely.", "At 600 K its phonons are strongly damped. Heat then also shifts their frequencies, which is left out, and can change the value by a third or more. The 4f levels of Tm, which scatter phonons and hold heat in a real crystal, are left out.", "A separate calculation of its harmonic spectrum, by frozen waves, found no imaginary mode at its own wavevectors.", "The remaining notes are on the crystal's structure and ground state.", "The crystal lies 5 meV per atom above another structure of this formula, one built by analogy with a form of TmAgTe₂, in space group P-42_1m."]}, "run_times": {"this_property": ["Drawing of randomly displaced supercells: 2 s on 4 vCPUs (Intel Xeon).", "Our DFT code, r²SCAN single point, 90 runs: from 12 s (48 atoms, 2×2×2 k-mesh) to 3.0 min (80 atoms, 16 k-points) on 16 vCPUs, summing to 79 min.", "Our DFT code, r²SCAN DFPT permittivity and Born charges with their ground state (16 atoms, 48 k-points, 960-point k-mesh for the field's response in a reduced basis): 12 min on 16 vCPUs (Intel Xeon).", "phono3py and FourPhonon, phonon Boltzmann transport with three-phonon scattering and randomly sampled four-phonon processes, after a fit of force constants to given forces (16 atoms, 585 three-phonon q-points): 4.6 min on 16 vCPUs (AMD EPYC).", "Together these used 26 vCPU-hours."]}}